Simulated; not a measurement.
{"formula": "Hf2FeRh", "space_group": "P4/mmm", "property": "magnetic moments under pressure", "method": {"name": "r²SCAN, from cells of slightly less and more volume with the shape and atoms relaxed, at 0 K", "program": "dft", "known_error": "In our tests of r²SCAN on three strongly magnetic metals, the net moment's fall with pressure was within 12% of the measured one in two of them, but three times too small in YFe₂, and in 29 crystals whose d ln m/d ln V was 1 or more, another meta-GGA found no magnetic order in half, and typically differed by a factor of two in the rest."}, "notes": ["The values leave out spin–orbit coupling.", "The remaining notes are on the crystal's structure and ground state.", "r²SCAN puts the magnetic metals Cr, Fe and Co too low in energy beside many of their compounds, so one that has been made can seem unstable, most of all where that element is among its competing phases.", "r²SCAN can give a metal moments that are too large, or that the real one lacks, and can choose the wrong order."], "caution": "The crystal's structure or ground state is in some doubt; see the notes after the results.", "structure": {"cell": {"a": 3.195, "c": 6.44}, "sites": [["Hf", "2g", 0, 0, 0.2395], ["Fe", "1c", 0.5, 0.5, 0], ["Rh", "1d", 0.5, 0.5, 0.5]], "relaxed_in": "r²SCAN", "starting_structure": "a calculated one from the Alexandria database"}, "values": {"log_moment_slope_with_log_volume": 2.47, "hydrostatic_bulk_modulus_GPa": 171}, "ground_state": {"method": "r²SCAN", "program": "dft", "energy_above_hull_meV_per_atom": 14, "magnetic_order": "ferromagnetic"}, "notes_on_the_results": {"notes": ["With 2% less and more volume (steps of 0.02 in ln V), and the shape and atoms relaxed, in the same magnetic order, the pressure changes by +3.57 and −3.27 GPa, which is a bulk modulus of 171 GPa. Each 1% of volume changes a by 0.34% and c by 0.33%.", "The integral of the spin density's size, which is 0.61 μB per atom, changes by −4.74% when squeezed and by +5.12% when stretched, so d ln m/d ln V is 2.47. The net moment changes by −0.008 and +0.011 μB per formula unit.", "The remaining notes are on the crystal's structure and ground state.", "Learned potentials relaxed some other structures of this formula and put them higher, and DFT didn't calculate them, so one may still be lower."]}, "run_times": {"this_property": ["r²SCAN relaxation in a fixed cell, 7 runs (4 atoms, 3,150 k-points, spin-polarised): from 17 s (1 step) to 30 s (3 steps) on 16 vCPUs (AMD EPYC), summing to 2.5 min."]}}